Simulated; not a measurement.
{"material": "amorphous Si₅₇Ca₄₃ oxynitride with 28% N", "family": "silicate glasses and oxynitrides", "design": {"base": "Si", "second": "Ca", "second_percent": 43, "third": null, "third_percent": 0, "fourth": null, "fourth_percent": 0, "nitrogen": 28}, "nominal_atomic_percent": {"Ca": 18.09, "N": 16.22, "O": 41.71, "Si": 23.98}, "method": "One cell of this glass, which learned potentials quenched from the melt and DFT then relaxed. One cell's values scatter about the glass's. Springs kept the hot anions from pairing. So fast a quench leaves more disorder than a real glass has, and the composition may really crystallise or unmix. VASP then calculated the cells in r²SCAN+rVV10 at one k-point, without spin. A cell counts as relaxed if no force is over 0.15 eV/Å. A learned potential proposes how the ions follow a strain or a field, and directions in which it slides are pinned. That can leave one cell's modulus a fifth too high. The moduli are Voigt's averages, an upper bound. Neighbours are counted within 1.32 times the cation's usual distance to its three nearest anions, and their means are over the cations. The mean bond length averages each kind of bond's median. The formation energy is from the elements' crystals and molecules, whose runs had their own cutoff and k-meshes, with no correction. The electrons' responses are plain r²SCAN's. The spectrum is of independent electrons on a finer mesh, with the empty bands raised by HSE06's shift. Tauc's line is fitted where α is 30,000 to 200,000 per cm, and no gap is given where it ends well below the cells' lowest transitions. The index is at 633 nm, from ε∞ in a finite field, with that spectrum's dispersion.", "check_against_measurements": {"summary": "Against measurements on dense films and bulk glasses of oxides and oxynitrides, this method's mean error, and its root-mean-square error in a change, were: density 1% low and 5% (45 cases); Young's modulus 18% low and 21% (29 cases); index 1% high and 3% (34 cases); dielectric constant κ 3% low and 37% (76 cases); Tauc gap 13% low and 23% (31 cases, and 1 with no value). Over amorphous materials of all sorts, they were 1% high and 2% for 50 bond lengths, and 1% high and 13% for 53 coordination numbers. No formation energy or thermal conductivity was compared.", "properties": {"density": {"bar": "met", "least_change_taken_as_resolved": "12%"}, "Young's modulus": {"bar": "missed, with an error in a change of 21% (23% among films), against a bar of 11% and 64% for predicting no change", "least_change_taken_as_resolved": "26%"}, "refractive index": {"bar": "missed, with an error in a change of 4.1% among films, against a bar of 3.5% and 19% for predicting no change", "least_change_taken_as_resolved": "7%"}, "dielectric constant κ": {"bar": "missed, with an error in a change of 37% (45% among films), against a bar of 15% and 90% for predicting no change", "least_change_taken_as_resolved": "45%"}, "Tauc gap": {"bar": "missed, with an error in a change of 23%, against a bar of 9% and 39% for predicting no change", "least_change_taken_as_resolved": "26%"}, "mean bond length": {"bar": "missed, with an error in a change of 2.7% among films, against a bar of 2% and 22% for predicting no change", "least_change_taken_as_resolved": "4%"}, "mean coordination number": {"bar": "missed, with an error in a change of 13% (15% among films), against a bar of 10% and 69% for predicting no change", "least_change_taken_as_resolved": "17%"}}}, "atoms_in_the_cell": {"Ca": 18, "N": 16, "O": 40, "Si": 23}, "density_g_per_cm3": 2.929, "youngs_modulus_gpa": 99.849, "mean_coordination": 4.951, "mean_bond_length_angstrom": 2.089, "formation_energy_ev_per_atom": -2.627, "bulk_modulus_gpa": 83.597, "shear_modulus_gpa": 38.376, "failures": [], "structure_from_the_learned_potential": {"cubic_cell_side_angstrom": 10.855, "positions_angstrom": {"Ca": [[1.607, 2.727, 10.388], [8.493, 5.652, 7.99], [2.363, 10.251, 0.206], [10.277, 5.803, 5.199], [10.11, 1.581, 2.721], [6.012, 1.751, 7.266], [1.611, 0.484, 7.442], [6.86, 10.429, 10.838], [9.066, 2.236, 9.453], [2.449, 6.301, 10.106], [5.894, 4.947, 9.969], [4.943, 8.99, 7.683], [6.788, 7.087, 4.469], [1.934, 4.955, 2.485], [4.153, 3.612, 4.737], [7.449, 0.063, 4.74], [2.528, 6.772, 6.033], [7.333, 3.537, 4.339]], "N": [[2.837, 8.891, 3.47], [9.278, 10.223, 3.006], [8.692, 10.453, 9.256], [2.646, 2.531, 6.545], [0.715, 10.083, 4.894], [4.479, 9.464, 1.132], [5.71, 1.826, 4.949], [4.482, 4.766, 2.4], [8.42, 1.572, 7.299], [10.145, 7.278, 7.247], [1.474, 2.872, 3.888], [5.382, 10.174, 3.686], [6.987, 6.079, 1.612], [9.45, 5.996, 1.035], [4.167, 3.121, 0.15], [3.985, 2.011, 2.773]], "O": [[8.928, 4.028, 6.176], [0.114, 6.784, 9.87], [10.562, 9.923, 0.417], [2.308, 4.249, 8.874], [8.897, 1.902, 4.623], [5.075, 7.47, 2.921], [3.281, 8.481, 9.81], [0.403, 9.261, 8.856], [2.128, 7.082, 1.481], [2.983, 0.552, 4.286], [1.211, 4.715, 5.801], [4.867, 7.174, 6.346], [8.528, 5.604, 3.766], [4.722, 6.717, 0.359], [7.691, 6.618, 9.848], [3.018, 9.672, 6.274], [9.903, 4.355, 9.556], [3.867, 4.892, 6.772], [1.506, 1.097, 1.822], [1.335, 6.658, 3.956], [3.044, 1.062, 9.568], [6.656, 10.441, 7.205], [0.126, 8.515, 2.584], [5.874, 8.716, 9.771], [8.442, 8.484, 0.999], [6.261, 5.232, 7.841], [0.922, 4.678, 0.525], [9.05, 9.865, 6.557], [8.585, 3.647, 2.132], [8.467, 1.396, 0.901], [0.241, 0.919, 9.494], [7.426, 3.482, 10.522], [0.076, 2.243, 6.292], [7.666, 7.502, 6.424], [1.871, 7.163, 8.036], [9.537, 8.163, 4.772], [5.753, 1.116, 9.653], [4.523, 2.981, 8.419], [6.288, 2.692, 1.963], [5.915, 5.08, 5.201]], "Si": [[7.635, 2.752, 1.056], [4.777, 0.885, 3.936], [5.35, 5.66, 6.618], [2.367, 9.906, 4.814], [5.248, 6.188, 1.873], [8.447, 5.293, 2.205], [0.405, 7.623, 8.435], [4.405, 1.966, 9.789], [3.179, 3.652, 7.684], [2.333, 1.655, 3.095], [1.337, 3.119, 5.613], [4.702, 3.176, 1.721], [9.295, 2.435, 6.136], [1.69, 7.772, 2.831], [4.472, 9.075, 2.759], [8.193, 10.763, 7.675], [8.086, 6.931, 0.47], [9.714, 9.305, 1.657], [10.493, 5.373, 10.646], [10.369, 9.393, 4.038], [10.299, 10.351, 9.666], [9.086, 8.232, 6.398], [4.617, 8.393, 10.703]]}}, "structure_relaxed_by_dft": {"cubic_cell_side_angstrom": 10.816, "positions_angstrom": {"Ca": [[1.564, 2.719, 10.323], [8.476, 5.604, 7.954], [2.342, 10.212, 0.197], [10.252, 5.772, 5.181], [10.084, 1.578, 2.71], [5.98, 1.757, 7.242], [1.589, 0.474, 7.415], [6.825, 10.396, 0.004], [9.014, 2.225, 9.414], [2.463, 6.267, 10.072], [5.862, 4.923, 9.921], [4.871, 8.982, 7.671], [6.787, 7.09, 4.445], [1.919, 4.928, 2.489], [4.137, 3.621, 4.717], [7.418, 0.073, 4.744], [2.528, 6.752, 6.01], [7.327, 3.539, 4.333]], "N": [[2.821, 8.866, 3.457], [9.221, 10.182, 3.0], [8.641, 10.402, 9.224], [2.658, 2.507, 6.514], [0.699, 10.076, 4.883], [4.48, 9.443, 1.136], [5.699, 1.843, 4.935], [4.449, 4.76, 2.404], [8.371, 1.555, 7.26], [10.142, 7.234, 7.209], [1.435, 2.837, 3.875], [5.366, 10.144, 3.69], [6.957, 6.044, 1.598], [9.417, 5.982, 1.017], [4.143, 3.121, 0.153], [3.965, 2.015, 2.773]], "O": [[8.905, 4.01, 6.158], [0.132, 6.762, 9.836], [10.52, 9.875, 0.409], [2.285, 4.239, 8.829], [8.881, 1.895, 4.598], [5.06, 7.449, 2.92], [3.271, 8.468, 9.772], [0.407, 9.232, 8.81], [2.128, 7.054, 1.469], [2.979, 0.549, 4.275], [1.229, 4.69, 5.777], [4.855, 7.162, 6.344], [8.506, 5.586, 3.754], [4.708, 6.701, 0.353], [7.659, 6.588, 9.786], [2.994, 9.636, 6.264], [9.891, 4.323, 9.515], [3.862, 4.874, 6.734], [1.501, 1.073, 1.803], [1.319, 6.636, 3.943], [3.03, 1.059, 9.52], [6.604, 10.404, 7.168], [0.126, 8.49, 2.574], [5.863, 8.695, 9.728], [8.387, 8.46, 0.986], [6.255, 5.172, 7.799], [0.927, 4.653, 0.533], [9.005, 9.814, 6.538], [8.579, 3.629, 2.12], [8.426, 1.376, 0.893], [0.224, 0.921, 9.456], [7.399, 3.476, 10.476], [0.084, 2.218, 6.299], [7.652, 7.425, 6.413], [1.905, 7.132, 8.016], [9.493, 8.122, 4.751], [5.74, 1.116, 9.623], [4.513, 2.989, 8.4], [6.267, 2.706, 1.966], [5.901, 5.085, 5.156]], "Si": [[7.609, 2.745, 1.054], [4.759, 0.893, 3.931], [5.348, 5.645, 6.587], [2.348, 9.874, 4.8], [5.224, 6.169, 1.871], [8.425, 5.279, 2.192], [0.431, 7.592, 8.401], [4.387, 1.967, 9.759], [3.17, 3.641, 7.647], [2.318, 1.638, 3.082], [1.337, 3.089, 5.597], [4.676, 3.178, 1.722], [9.266, 2.414, 6.12], [1.682, 7.748, 2.816], [4.457, 9.049, 2.761], [8.141, 10.711, 7.65], [8.045, 6.903, 0.452], [9.664, 9.27, 1.651], [10.464, 5.355, 10.608], [10.318, 9.366, 4.032], [10.248, 10.307, 9.625], [9.06, 8.182, 6.383], [4.609, 8.373, 10.667]]}}, "run_times": ["melt and quench on the learned potential PET-MAD-S 1.6 (with VASP's single points, to correct its pressure), 6 runs (97 to 100 atoms): 6,765 to 9,117 s each on 4 vCPUs (AMD EPYC).", "r²SCAN+rVV10 relaxation in VASP, 6 runs (97 to 100 atoms): 236 to 476 s each on 16 vCPUs (AMD EPYC, Intel Xeon).", "r²SCAN response to a field in VASP, 4 runs (97 to 100 atoms): 890 to 1,940 s each on 16 vCPUs (AMD EPYC, Intel Xeon).", "r²SCAN+rVV10 force constants in VASP, 4 runs (97 to 100 atoms): 522 to 1,241 s each on 16 vCPUs (AMD EPYC, Intel Xeon).", "r²SCAN+rVV10 elastic constants in VASP, 6 runs (97 to 100 atoms): 884 to 1,566 s each on 16 vCPUs (AMD EPYC, Intel Xeon).", "HSE06 levels in VASP, 4 runs (97 to 100 atoms): 145 to 295 s each on 16 vCPUs (AMD EPYC, Intel Xeon).", "r²SCAN optical spectrum in VASP, 4 runs (97 to 100 atoms): 445 to 1,575 s each on 16 vCPUs (AMD EPYC, Intel Xeon)."]}